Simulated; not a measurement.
{"formula": "Rb2ZrCl4F2", "space_group": "C2/m", "property": "electric field gradients and quadrupole couplings", "method": {"name": "r²SCAN+rVV10", "program": "dft", "known_error": "In our tests on 74 crystals, 83 quadrupole couplings of various elements lay typically 10% from the measured ones, and within 25% four times in five, though small ones can be far off."}, "notes": ["The gradients are for atoms at rest. Vzz is the tensor's principal value of largest size. A coupling is the size of eQVzz/h, for the isotope's tabulated quadrupole moment Q (Stone, IAEA, INDC(NDS)-0833, 2021).", "The remaining notes are on the crystal's structure and ground state.", "The gap of a halide in r²SCAN+rVV10 is typically 25 to 35% too narrow, by our tests."], "caution": "Some of these results are doubtful; see the notes after them.", "values": {"sites": {"Rb": {"Vzz_1e21_V_per_m2": 2.6, "asymmetry": 0.73, "isotope": "87Rb", "quadrupole_coupling_size_MHz": 8.39, "highest_NQR_line_MHz": 4.55}, "Zr": {"Vzz_1e21_V_per_m2": -16.7, "asymmetry": 0.04, "isotope": "91Zr", "quadrupole_coupling_size_MHz": 70.9, "highest_NQR_line_MHz": 21.3}, "Cl": {"Vzz_1e21_V_per_m2": 5.83, "asymmetry": 0.5, "Vzz_axis": "towards a neighbouring Zr", "isotope": "35Cl", "quadrupole_coupling_size_MHz": 11.5, "highest_NQR_line_MHz": 6.0}, "F": {"Vzz_1e21_V_per_m2": 1.56, "asymmetry": 0.89}}}, "structure": {"cell": {"a": 11.298, "b": 7.149, "c": 5.587, "beta": 100.84}, "sites": [["Rb", "4i", 0.3326, 0, 0.6758], ["Zr", "2a", 0, 0, 0], ["Cl", "8j", 0.0998, 0.2497, 0.7976], ["F", "4i", 0.1395, 0, 0.2735]], "relaxed_in": "r²SCAN+rVV10", "starting_structure": "a calculated one, made by putting other elements into a structure from the Materials Project or the Crystallography Open Database and relaxing it with the learned potential PET-OMat"}, "ground_state": {"method": "r²SCAN+rVV10", "program": "dft", "energy_above_hull_meV_per_atom": 24, "magnetic_order": "none"}, "notes_on_the_results": {"notes": ["By Löwdin's projections, Cl's p orbital along the axis of Vzz holds 1.77 electrons, and the two across it 1.89 each on average. These counts move charge from anions to cations, so they compare only between sites with like neighbours, and to about 0.03 electron. In our tests an imbalance of under 0.2 electron followed the gradient poorly.", "Where the asymmetry is near 1, Vzz's sign and axis say little."]}, "run_times": {"this_property": ["r²SCAN+rVV10 single point with electric field gradients (9 atoms, 192 k-points): 17 s on 4 vCPUs (Intel Xeon).", "r²SCAN+rVV10 single point (9 atoms, 192 k-points): 15 s on 4 vCPUs (AMD EPYC).", "Together these used 2.1 vCPU-minutes."]}}